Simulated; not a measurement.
{"formula": "Pt2NiSn", "space_group": "I4/mmm", "property": "Bader charges", "method": {"name": "r²SCAN, with Bader's analysis of the density", "program": "our DFT code", "known_error": "In our tests on over 100 crystals, our DFT code's and VASP's mean charges of an element differed by 0.01 e in the median, and by about 0.3 e at most, in perchlorates, where our DFT code's match a calculation with all the electrons."}, "notes": ["A Bader charge is not an oxidation state: in a salt it's usually smaller, and in an alloy it also counts how the atoms share the space.", "Our own script averages the atoms' charges, and gives any maximum of the density on a bond between two like atoms of a non-metal or metalloid to those atoms.", "Electrons between the atoms, as in an electride, count as an atom's unless the density has a maximum there.", "The values leave out spin–orbit coupling."], "caution": "The crystal's structure or ground state is in some doubt; see the notes after the results.", "structure": {"cell": {"a": 4.003, "c": 7.567}, "sites": [["Pt", "4d", 0, 0.5, 0.25], ["Ni", "2a", 0, 0, 0], ["Sn", "2b", 0, 0, 0.5]], "relaxed_in": "r²SCAN", "starting_structure": "a calculated one from the Alexandria database"}, "values": {"mean_charges_e": {"Pt": -0.65, "Ni": 0.22, "Sn": 1.08}, "mean_basin_volumes_Å3": {"Pt": 17.9, "Ni": 11.1, "Sn": 13.8}}, "ground_state": {"method": "r²SCAN", "program": "our DFT code", "energy_above_hull_meV_per_atom": 60, "magnetic_order": "antiferromagnetic", "kind_of_order_is_decided_in_this_method": false}, "notes_on_the_results": {"notes": ["The remaining notes are on the crystal's structure and ground state.", "Another structure of this formula, one built by analogy with a form of Pt₂NiGe, in space group P4/mmm, lies 40 meV per atom below the crystal.", "The magnetic order is undecided, since the lowest states are too close to rank with confidence. Only some starts reach its moments, and DFT often gives such a metal moments that the real one lacks, so this one's may not be real."]}, "run_times": {"this_property": ["Our DFT code, r²SCAN single point with Bader charges (8 atoms, 1,728 k-points, spin-polarised): 18 s on 16 vCPUs (AMD EPYC)."]}}